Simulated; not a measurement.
{"formula": "YRh2Sn", "space_group": "P6_3/mmc", "property": "electric field gradients and quadrupole couplings", "method": {"name": "r²SCAN", "program": "dft", "known_error": "In our tests on 74 crystals, 83 quadrupole couplings of various elements lay typically 10% from the measured ones, and within 25% four times in five, though small ones can be far off."}, "notes": ["The gradients are for atoms at rest. Vzz is the tensor's principal value of largest size.", "Spin–orbit coupling is left out, which can move the gradients at and beside Sn. In our tests it moved some heavy elements' by next to nothing, and Bi's in Bi₂Se₃ by over half."], "caution": "Some of these results are doubtful; see the notes after them.", "structure": {"cell": {"a": 4.457, "c": 8.997}, "sites": [["Y", "2c", "1/3", "2/3", 0.25], ["Rh", "4f", "1/3", "2/3", 0.5829], ["Sn", "2a", 0, 0, 0]], "relaxed_in": "r²SCAN", "starting_structure": "a calculated one from the Alexandria database"}, "values": {"sites": {"Y": {"Vzz_1e21_V_per_m2": -5.75, "asymmetry": 0.0}, "Rh": {"Vzz_1e21_V_per_m2": -2.85, "asymmetry": 0.0, "Vzz_axis": "along c (towards a neighbouring Y)"}, "Sn": {"Vzz_1e21_V_per_m2": 14.5, "asymmetry": 0.0}}}, "ground_state": {"method": "r²SCAN", "program": "dft", "energy_above_hull_meV_per_atom": 39, "magnetic_order": "none"}, "notes_on_the_results": {"notes": ["By Löwdin's projections, Rh's d orbitals hold 8.53 electrons, and dxy + dx²−y² − (dxz + dyz)/2 − dz² is −0.13, with z along the axis of Vzz. These counts move charge from anions to cations, so they compare only between sites with like neighbours, and to about 0.03 electron. A positive imbalance makes Vzz more positive, but uneven p orbitals, which aren't counted, often outweigh it.", "At Y and Sn, a coarser mesh of k-points may change the gradient by up to a quarter, or by 0.04 × 10²¹ V/m² where it is small.", "The remaining notes are on the crystal's structure and ground state.", "The crystal lies 39 meV per atom above another structure of this formula, one from OQMD in space group I4/mmm."]}, "run_times": {"this_property": ["r²SCAN single point with electric field gradients (8 atoms, 2,916 k-points): 14 s on 16 vCPUs (Intel Xeon).", "r²SCAN single point with electric field gradients (8 atoms, 1,372 k-points): 28 s on 4 vCPUs (Intel Xeon).", "r²SCAN single point (8 atoms, 726 k-points): 30 s on 4 vCPUs (Intel Xeon).", "Together these used 7.6 vCPU-minutes."]}}